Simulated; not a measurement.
{"formula": "Bi10O12(SeO4)3", "space_group": "C2", "property": "Pockels effect", "method": {"name": "r²SCAN perturbation theory for χ⁽²⁾, the Raman tensors, the Born charges and the vibrations at Γ, in a clamped cell at 0 K and at low optical frequency", "program": "The DFT code, with our own scripts for combining those by Veithen, Gonze and Ghosez's formula", "known_error": "The error of these figures isn't known, since our tests against measurement counted no such run."}, "notes": ["Where a cation has a lone pair, as Pb, Bi and Sn can, r²SCAN can greatly overstate the polar distortion, as it did in PbTiO₃ and Sn₂P₂S₆.", "The values leave out spin–orbit coupling.", "The remaining notes are on the crystal's structure and ground state.", "With spin–orbit coupling a gap in r²SCAN is usually too narrow, so it needn't be nearer the real one than the gap without."], "caution": "The crystal's structure or ground state is in some doubt; see the notes after the results.", "structure": {"cell": {"a": 23.791, "b": 5.706, "c": 8.502, "beta": 97}, "sites": [["Bi", "4c", 0.0347, 0, 0.3156], ["Bi", "4c", 0.077, 0.4985, 0.5877], ["Bi", "4c", 0.1463, 0.4959, 0.2398], ["Bi", "4c", 0.1933, 0.9236, 0.5443], ["Bi", "4c", 0.2412, 0.4961, 0.8152], ["Se", "2a", 0, 0.4875, 0], ["Se", "4c", 0.1304, 0.9728, 0.9177], ["O", "2b", 0, 0.2064, 0.5], ["O", "2b", 0, 0.7231, 0.5], ["O", "4c", 0.0201, 0.3278, 0.8553], ["O", "4c", 0.0526, 0.6543, 0.079], ["O", "4c", 0.0798, 0.9031, 0.7759], ["O", "4c", 0.1007, 0.274, 0.3942], ["O", "4c", 0.1077, 0.7578, 0.4154], ["O", "4c", 0.1127, 0.0972, 0.0794], ["O", "4c", 0.1686, 0.7366, 0.9735], ["O", "4c", 0.1739, 0.1518, 0.8371], ["O", "4c", 0.1771, 0.5726, 0.6336], ["O", "4c", 0.2207, 0.7593, 0.3395], ["O", "4c", 0.2235, 0.2758, 0.3129]], "relaxed_in": "r²SCAN", "starting_structure": "a guess, made by putting other elements into another crystal's structure, and relaxing or resizing it with learned potentials"}, "values": {"largest_r_pm_per_V": null, "largest_n3r_pm_per_V": null, "largest_n3r_over_the_permittivity_along_the_field_pm_per_V": null}, "ground_state": {"method": "r²SCAN", "program": "dft", "energy_above_hull_meV_per_atom": 0, "magnetic_order": "none"}, "notes_on_the_results": {"notes": ["This run failed a check, so its figures are only in these notes, as calculated, and aren't given as values. The polar vibrations' springs are so weak, above all that of the one at 31 cm⁻¹, that an error of 0.06 eV/Å² in the force constants could change the result by more than a quarter. That vibration's kinetic energy is 65% O, 20% Bi and 15% Se. The polar vibrations' springs are so weak, above all that of the one at 40 cm⁻¹, that an error of 0.06 eV/Å² in the force constants could change the result by more than a quarter. That vibration's kinetic energy is 57% O, 24% Bi and 19% Se.", "The electrons' response keeps r²SCAN's own gap, which is about 3.1 eV on its k-mesh, though a mesh can miss the band edges. The cell is clamped, as above its acoustic resonances, so the part that a piezoelectric strain adds is left out.", "r in pm/V, with its electrons' and its ions' parts in brackets, and x along a, y along b and z normal to both: r₁₂ = +2.03 (+0.08, +1.96), r₄₃ = −1.50 (−0.28, −1.21), r₄₁ = −1.36 (−0.05, −1.31), r₆₁ = +1.34 (+0.08, +1.25), r₂₂ = +1.25 (−0.11, +1.36), r₃₂ = −1.09 (−0.30, −0.79), and the other independent entries are smaller.", "The largest coefficient for any polarisation of the light and direction of the field is 2.36 pm/V, for light polarised at θ = 67° from z and φ = 129° from x, and a field at θ = 71° from z and φ = −33° from x. The clamped permittivity along that field is 37.9.", "Of that coefficient, taken as positive, the electrons give +0.09 pm/V and the ions +2.27. With the force constants stiffer by an assumed error of 0.06 eV/Å², the largest r would be about 2.16 pm/V. With them as much softer, it could change far more.", "The electrons' refractive index n at low frequency is 2.122 for light polarised at θ = 2° from z and φ = 180° from x; 2.184 along b; 2.230 at θ = 88° from z and φ = 0° from x (x lies along a, and z is normal to a and b). A field E changes the refractive index n by −n³rE/2.", "The product n³r reaches 24.9 pm/V, for light polarised at θ = 75° from z and φ = 138° from x, and a field at θ = 79° from z and φ = −42° from x. There n is 2.200 and r is 2.34 pm/V, of which the electrons give +0.07 pm/V and the ions +2.26. An assumed error of 0.06 eV/Å² in the force constants could change the r in the largest n³r by about 0.71 pm/V.", "The ratio of n³r to the clamped permittivity along the field reaches 0.87 pm/V, for light polarised at θ = 88° from z and φ = 180° from x, and a field along b. There n is 2.230, the clamped permittivity is 26.0, and r is 2.04 pm/V, of which the electrons give +0.08 pm/V and the ions +1.96. The ions' largest part comes from the vibration at 40 cm⁻¹ (+1.62 pm/V, with its kinetic energy 57% on O, 24% on Bi and 19% on Se). An assumed error of 0.06 eV/Å² in the force constants could change the r in the largest n³r over the permittivity by about 0.81 pm/V.", "The remaining notes are on the crystal's structure and ground state.", "The ground state's band edges weren't searched for again with spin–orbit coupling, so its gap with that may be too wide.", "Without spin–orbit coupling, a wide gap in r²SCAN of an oxide of Bi is typically within about 10% of the measured edge of absorption."]}, "run_times": {"this_property": ["r²SCAN DFPT Raman tensors and χ⁽²⁾ with their ground state (37 atoms, 6 k-points, 36-point k-mesh for the density and further k-points of its own for the field's response): 8.5 min on 16 vCPUs (Intel Xeon).", "r²SCAN DFPT Γ-point phonons, permittivity and Born charges with their ground state (37 atoms, 25 k-points, further k-points of its own for the field's response): 4.6 min on 16 vCPUs (AMD EPYC).", "r²SCAN DFPT Γ-point phonons with their ground state (37 atoms, 80 k-points): 14 min on 16 vCPUs (AMD EPYC).", "Together these used 7.3 vCPU-hours."]}}